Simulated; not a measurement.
{"title": "Diffusion of Ag through MoP, by Mo vacancies", "series": ["Ag in conducting borides, oxides and phosphides, on a metal's site", "Guests in MoP, on the Mo site"], "method": "Plane-wave PAW DFT in our DFT code, in a neutral periodic cell of the ideal crystal, of fixed size, at 0 K, with no zero-point energy or spin–orbit coupling. The learned potential PET-OMat-S 1.0 proposed starting structures, and gives none of the values. r²SCAN relaxed them with quicker settings: a 2×2×2 k-mesh, a smearing of 0.2 eV, coarser grids, larger cores for a host's late metals, and plane waves that fade out around 390 eV. r²SCAN's energies are single points at those structures, on a 5×5×5 mesh (interpolated from a coarser one) with that cutoff at 450 eV and a search for lower electronic and magnetic states, and are extrapolated from a smearing of 0.1 eV to none. PBEsol, RPBE and optB86b-vdW gave single points on the coarse mesh, with spin only where r²SCAN has moments and with those structures stretched to each one's own lattice, and take r²SCAN's correction for the mesh. ", "search": "The potential found 9 forms and tried 75 paths between them. r²SCAN then made 9 relaxations, screened the saddles that could matter by single points, and made 6 climbing-image elastic bands, from bent starts. No saddle's vibrations were calculated. The search allows one vacancy, within 5.8 Å of the guest, and at most one host atom on a wrong site, so it leaves out clusters of vacancies. This is diffusion through the perfect lattice, while in a real film grain boundaries are often much faster.", "definitions": "The migration barrier is the highest saddle of the lowest path found on which the guest can travel without end, over the defect's lowest form. The pair has to travel as a whole, so the vacancy must also get round the guest, or leave it and come back. A binding energy is positive where the two attract. The activation energies are the highest saddle over the lone guest on its site, with and without the cost of making the vacancy, and hold at low temperature while few guests are paired. But where a vacancy costs less than the binding energy, most guests on these sites are paired in equilibrium, so the one with equilibrium vacancies counts from the pair, and equals the migration barrier. Clusters aren't allowed for. A guest that prefers another sort of site has to pay that difference too. A removed host atom goes to a reservoir at either of two limits. Each is where the host meets that pure element (body-centred cubic Mo; black P) or, if that comes first, where the other element's vacancies cost nothing. Each method has its own limits, which are named as in r²SCAN. These are outer bounds, which ignore antisites, the host's other compounds and any that the guest would form. A relaxation volume is by how much the defect would swell the crystal at a fixed shape (which the bulk modulus also assumes), and directions are on the conventional cell's three axes.", "known_errors": "Against measurements, the main method's activation energies with equilibrium vacancies, taken at a pure element's chemical potential or midway between the two and not at these records' narrower limits, were 51% off on average (2.25 eV, and at worst 101% too high, for Mo in MoSi₂) for 10 cases in TiC, ZrC, NbC, NiAl, MoSi₂, TiSi₂, CoSi₂ and TiN, and 9 were too high. That misses our mark for the values. The other functionals erred alike. The cell's size and the search's limits explain a part. The rest, which wasn't tested, is probably that real samples are off stoichiometry, and diffuse by clusters of defects or along boundaries. So diffusion in a real film may be many decades faster. The barrier wasn't checked apart from the other terms. In tests, a final mesh 1.6 times as dense moved 9 barriers by 0.01 eV on average (0.4% of their size, and 0.03 eV at most), and 21 vacancies' formation energies by 0.03 eV on average (1.4% of their size, and 0.13 eV at most). Cells of twice the size moved 14 barriers by 0.09 eV on average (3.0% of their size, and 0.39 eV at most), and 12 vacancies' formation energies by 0.07 eV on average (2.3% of their size, and 0.29 eV at most). VASP in our DFT code's place moved 7 barriers by 0.01 eV on average (0.3% of their size, and 0.02 eV at most), and 4 vacancies' formation energies by 0.01 eV on average (0.3% of their size, and 0.02 eV at most). The search can miss a lower path or form. Of 53 routes that a test searched again, twice as hard and with other potentials, 4 ended with a saddle or a resting form over 0.1 eV lower, and 2 with one that much higher, by up to 23% of the barrier. Binding energies are less sure in proportion. The denser mesh moved 7 of them by 0.03 eV on average (9% of their size, and 0.06 eV at most), and the larger cells moved 10 by 0.04 eV (10%, and 0.14 eV at most).", "doubts": ["Some of these results are doubtful; see the notes after them."], "host": {"name": "MoP", "structure": "WC type", "space_group": "P-6m2 (187)", "r²SCAN lattice constants, Å": [3.236, 3.236, 3.181], "r²SCAN bulk modulus, GPa": 233, "supercell": "128 sites, at least 12.73 Å from their images", "formation energy, eV per atom": {"r²SCAN": -0.71, "PBEsol": -0.76, "RPBE": -0.63, "optB86b-vdW": -0.69}, "r²SCAN mean Bader charges, e": {"Mo": 0.81, "P": -0.81}, "r²SCAN chemical potentials, in eV from the pure elements'": {"Mo-rich": {"Mo": 0.0, "P": -1.41}, "P-rich": {"Mo": -1.41, "P": 0.0}}}, "values": {"migration barrier, eV": {"r²SCAN": 3.89, "PBEsol": 4.08, "RPBE": 3.75, "optB86b-vdW": 3.92}, "vacancy's formation energy, eV": {"against pure Mo": {"r²SCAN": 2.31, "PBEsol": 2.41, "RPBE": 2.08, "optB86b-vdW": 2.24}, "Mo-rich": {"r²SCAN": 2.31, "PBEsol": 2.41, "RPBE": 2.08, "optB86b-vdW": 2.24}, "P-rich": {"r²SCAN": 0.9, "PBEsol": 0.88, "RPBE": 0.82, "optB86b-vdW": 0.87}}, "activation energy with equilibrium vacancies, eV": {"Mo-rich": {"r²SCAN": 5.93, "PBEsol": 6.26, "RPBE": 5.57, "optB86b-vdW": 5.91}, "P-rich": {"r²SCAN": 4.51, "PBEsol": 4.73, "RPBE": 4.31, "optB86b-vdW": 4.54}}, "binding energy of the lowest pair, eV": {"r²SCAN": 0.27, "PBEsol": 0.24, "RPBE": 0.26, "optB86b-vdW": 0.24}, "activation energy at a fixed concentration of vacancies, eV": {"r²SCAN": 3.62, "PBEsol": 3.85, "RPBE": 3.49, "optB86b-vdW": 3.68}, "r²SCAN binding energy of a pair 5.6 Å apart, partly with the quicker settings, eV": -0.01, "the path's highest hop that moves the guest": {"in which": "the guest moves 3.06 Å", "its top over the lowest pair, eV": {"r²SCAN": 0.6, "PBEsol": 0.63, "RPBE": 0.57, "optB86b-vdW": 0.6}}, "directions": "That barrier is for travel within the (0 0 1) plane or any equivalent. A vacancy that goes further than 5.8 Å from the guest wasn't tried, and might open more directions at that barrier.", "migration barrier in all three dimensions (an upper bound), eV": {"r²SCAN": 5.41, "PBEsol": 5.71, "RPBE": 5.14, "optB86b-vdW": 5.47}, "agreement": "r²SCAN, PBEsol, RPBE and optB86b-vdW put the migration barrier from 3.75 to 4.08 eV, a spread of 8% of r²SCAN's value."}, "rates": {"about": "Each is log₁₀ of a rate in s⁻¹, as ν exp(−E/kT) with that functional's energy. ν is 8.1 THz, the frequency in a sine-shaped well of the limiting hop's r²SCAN height, length and mass. That leaves out the entropy and the number of equivalent hops, which can add two or more decades, and an error of 0.1 eV is 0.75 decades at 400 °C.", "one pair's passages over the highest saddle": {"100 °C": {"r²SCAN": -39.6, "PBEsol": -42.3, "RPBE": -37.8, "optB86b-vdW": -40.0}, "400 °C": {"r²SCAN": -16.2, "PBEsol": -17.7, "RPBE": -15.2, "optB86b-vdW": -16.4}, "800 °C": {"r²SCAN": -5.3, "PBEsol": -6.3, "RPBE": -4.7, "optB86b-vdW": -5.5}}}, "the lowest form, in r²SCAN": {"form": "The guest is on a site of Mo, 0.1 Å from its centre. Empty site: Mo (3.1 Å from the guest).", "guest's nearest atoms' distances, Å": {"P": [2.53, 2.53, 2.56, 2.56, 2.58, 2.58], "Mo": [3.17, 3.18, 3.19, 3.25, 3.28]}, "guest's Bader charge, e": 0.25, "guest's Bader volume, Å³": 15.1, "guest's moment, μB": 0.0, "relaxation volume, Å³": 3.9, "atoms around the guest (x y z from it, Å)": "P 1.61 -0.95 -1.70; P 1.61 -0.95 1.71; P -0.07 1.96 -1.65; P -0.07 1.96 1.66; P -1.75 -0.90 -1.67; P -1.75 -0.90 1.67; Mo 1.55 -2.76 0.00; Mo -0.08 0.04 -3.18; Mo -0.08 0.04 3.19; Mo -1.72 -2.76 0.00; Mo 1.54 2.90 0.00; Mo -1.71 2.88 0.00; Mo -3.36 0.05 0.00"}, "the highest saddle, in r²SCAN": {"on a hop in which": "an atom of Mo moves 1.66 Å", "that atom's nearest atoms' distances, Å": {"P": [2.29, 2.29, 2.52, 2.52, 2.95, 2.95], "Mo": [2.65]}, "guest's nearest atoms' distances, Å": {"P": [2.54, 2.54, 2.55, 2.55, 2.56, 2.56], "Mo": [3.19, 3.19, 3.23, 3.27, 3.27, 3.27, 3.3]}, "guest's Bader charge, e": 0.24, "guest's Bader volume, Å³": 14.9, "guest's moment, μB": 0.0, "relaxation volume, Å³": 10.7, "atoms around the guest (x y z from it, Å)": "P -0.06 1.93 -1.66; P -0.06 1.93 1.66; P 1.64 -0.99 -1.68; P 1.64 -0.99 1.68; P -1.69 -0.94 -1.68; P -1.69 -0.94 1.68; Mo -0.04 0.01 -3.19; Mo -0.04 0.01 3.19; Mo 1.57 -2.83 0.00; Mo -1.68 -2.80 0.00; Mo -3.27 0.01 0.00; Mo 1.51 2.90 0.00; Mo -1.67 2.84 0.00"}, "path": {"about": "Energies here are r²SCAN's with the quicker settings, over form A, which is the lowest with the final ones. These hops can be repeated without end, and each round advances the guest by 2.8 Å along [1 -1 0] on average.", "forms": {"A": {"energy, eV": 0.0, "form": "The guest is on a site of Mo, 0.1 Å from its centre. Empty site: Mo (3.1 Å from the guest)."}, "B": {"energy, eV": 3.63, "form": "The guest is on a site of Mo, 0.09 Å from its centre. Empty or shared sites: Mo (3.1 Å from the guest), Mo (5.5 Å from the guest). An atom of Mo (4.4 Å from the guest) lies off the sites, 2.27 Å from an atom of P."}, "C": {"energy, eV": 0.29, "form": "The guest is on a site of Mo, 0.01 Å from its centre. Empty site: Mo (5.6 Å from the guest)."}}, "hops": [{"from": "A", "to": "B", "in which": "an atom of Mo moves 1.66 Å", "top, eV": 3.86}, {"from": "B", "to": "C", "in which": "an atom of Mo moves 1.66 Å", "top, eV": 3.88}, {"from": "C", "to": "B", "in which": "an atom of Mo moves 1.66 Å", "top, eV": 3.88}, {"from": "B", "to": "A", "in which": "an atom of Mo moves 1.66 Å", "top, eV": 3.86}, {"from": "A", "to": "A", "in which": "an atom of Mo moves 3.24 Å", "top, eV": 3.78}, {"from": "A", "to": "A", "in which": "the guest moves 3.06 Å", "top, eV": 0.6}]}, "notes_on_the_results": {"doubts": ["The final run for the highest saddle fell 0.11 eV into another electronic or magnetic state, and the atoms weren't relaxed again.", "The final run for another saddle fell 0.11 eV into another electronic or magnetic state, and the atoms weren't relaxed again."]}, "run_times": ["r²SCAN relaxation of the perfect supercell, in our DFT code (128 atoms): 72 s on 16 vCPUs (AMD EPYC).", "r²SCAN single points at the full cutoff, on the fine mesh with a search for lower electronic states, and on the coarse mesh, in our DFT code (128 atoms): 1,116 s on 16 vCPUs (Intel Xeon).", "single points in PBEsol, RPBE, optB86b-vdW, in our DFT code, 2 runs (127 to 128 atoms): 131 to 164 s each on 8 vCPUs (AMD EPYC).", "relaxations of a reference crystal or molecule in each functional, in our DFT code, 8 runs (1 to 8 atoms): 5 to 62 s each on 8 vCPUs (AMD EPYC, Intel Xeon).", "a search for forms and paths with the learned potential PET-OMat-S 1.0, which only proposes structures (127 atoms): 688 s on 8 vCPUs (AMD EPYC).", "a stretch of the search for the lowest path, which is many r²SCAN relaxations and elastic bands, in our DFT code (127 atoms): 179 s on one H100.", "r²SCAN single points at the full cutoff, on the fine mesh with a search for lower electronic states, and on the coarse mesh, in our DFT code, 7 runs (127 to 128 atoms): 39 to 66 s each on one H100.", "single points in PBEsol, RPBE, optB86b-vdW, in our DFT code, 2 runs (127 to 128 atoms): 13 to 147 s each on one H100.", "single points in HSE06, in our DFT code (127 atoms): 125 s on one H100.", "a search for single sites' forms with the learned potential PET-OMat-S 1.0, which only proposes structures, 2 runs (127 to 128 atoms): 40 to 412 s each on 4 vCPUs (AMD EPYC, Intel Xeon).", "r²SCAN relaxations of one site, in our DFT code, 2 runs (127 to 128 atoms): 73 to 380 s each on 8 vCPUs (AMD EPYC, Intel Xeon).", "r²SCAN single points at the full cutoff, on the fine mesh with a search for lower electronic states, and on the coarse mesh, in our DFT code (127 atoms): 407 s on 32 vCPUs (AMD EPYC)."]}